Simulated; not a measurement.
{"series": "The I2 stacking fault on (0 0 0 1) in wurtzite Ga(1−x)B(x)N", "what_changes": "the composition", "about": "These values are gathered from the members' own records, and the series may have further members that aren't given here. A pair of members is compared in the methods that have both. The methods disagree on it if two put it in opposite orders, each by more than any stated margin, and it's otherwise too close to tell if one is within that margin. Signs are counted likewise. A percentage is null where the mean size is within the margin. Agreement between methods doesn't show that they're right.", "quantities": [{"quantity": "the fault's energy, in mJ/m²", "methods_and_checks": ["r²SCAN relaxed a member in our DFT code, with plane waves and PAW, and any other functional is a single point on that structure, scaled to its own volume but for HSE06 and TASK. The changes from the pure host missed their check against six measured alloys, of Cu, Ag, Ni and Ge. All fell, as measured, but five fell too far, and the median error was 91% (19 mJ/m²). In Cu that can take the energy below zero, where the measured ones stay positive. The one semiconductor was GeSi, whose measured change is within its own error. Real alloys needn't be random."], "members": [{"member": "x = 0", "r2SCAN": 51.5, "HSE06": 69.3, "PBEsol": 42.5, "r2SCAN in VASP": 46.3}, {"member": "x = 0.083", "note": "Its 3 quasirandom cells span 8.7 mJ/m². After a slip an atom relaxed by 0.67 Å, so that plane may not have kept its fault.", "r2SCAN": 33.9, "HSE06": 51.9, "PBEsol": 29.5}], "agreement": {"margin": 3.0, "all methods": {"on_each_member's_sign": {"agree": 2, "disagree": 0}, "on_each_pair's_order": {"agree": 1, "disagree": 0}}, "HSE06 against r2SCAN": {"on_each_member's_sign": {"agree": 2, "disagree": 0}, "on_each_pair's_order": {"agree": 1, "disagree": 0}, "mean_difference": 17.9, "mean_absolute_difference_as_percent_of_the_mean_size": 41.9, "mean_absolute_difference_in_changes_between_members_as_percent_of_their_mean_size": 1.1}, "PBEsol against r2SCAN": {"on_each_member's_sign": {"agree": 2, "disagree": 0}, "on_each_pair's_order": {"agree": 1, "disagree": 0}, "mean_difference": -6.7, "mean_absolute_difference_as_percent_of_the_mean_size": 15.7, "mean_absolute_difference_in_changes_between_members_as_percent_of_their_mean_size": 26.1}}}]}